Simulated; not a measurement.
{"formula": "BaY4Ag5", "space_group": "P4/mmm", "property": "relaxed structure and formation energy", "method": {"name": "r²SCAN", "program": "dft", "known_error": "On alloys and other crystals with few anions or none in our tests, it missed measured formation enthalpies by 0.05 eV per atom and volumes by 1.5% on average. Its competing phases and elements may have used any of our builds. Put on one zero, their energies agreed within 0.13 meV per atom in nine of ten, but about one magnetic run in fifty ended in another state."}, "notes": ["A learned potential took the relaxation's first steps, and DFT finished it. No distortion of lower symmetry was looked for, except any that an order of spins or orbitals brings, so the crystal may be unstable against one.", "The hull is built from a list of measured and predicted phases of these elements, in the same method. Most of those were relaxed by a learned potential and then loosely by DFT, which in a few left the potential's cell as it was.", "In our tests the cohesive energies of 22 transition metals missed by 0.4 eV per atom on average, and a compound carries its elements' errors in proportion.", "The states at the Fermi level are averaged over about 0.1 eV.", "A label such as Y1 counts that element's sites, in the structure's order.", "The formation energy is relative to bcc Ba, hcp Y (ferromagnetic in r²SCAN, unlike the real metal; the moments lower that metal by about 40 meV per Y atom) and fcc Ag.", "Our list of phases has no other structure of this formula, so none was compared."], "values": {"formation_energy_eV_per_atom": -0.284, "energy_above_hull_meV_per_atom": 28, "cohesive_energy_eV_per_atom": 3.57, "band_gap_eV": 0.0, "states_at_fermi_level_per_eV_per_atom": 0.7, "unenhanced_sommerfeld_coefficient_mJ_per_K2_per_mol_of_atoms": 1.66, "density_g_per_cm3": 6.74, "volume_Å3_per_atom": 25.43, "magnetic_order": "none", "dimensions_of_bonding": 3, "is_polar": false, "nearest_neighbours_Å": {"Y–Ag": 3.05, "Ba–Ag": 3.55}, "neighbours": {"Ba": "8 Ag at 3.55 Å and 4 Ba at 3.69 Å", "Y1": "8 Ag (4 at 3.05 and 4 at 3.16 Å) and 5 Y (1 at 3.58 and 4 at 3.69 Å)", "Y2": "8 Ag (4 at 3.16 and 4 at 3.17 Å) and 6 Y (1 at 3.55, 1 at 3.58 and 4 at 3.69 Å)", "Ag1": "8 Y at 3.16 Å and 6 Ag (2 at 3.58 and 4 at 3.69 Å)", "Ag2": "4 Y at 3.05 Å, 5 Ag (1 at 3.37 and 4 at 3.69 Å) and 4 Ba at 3.55 Å", "Ag3": "8 Y (4 at 3.16 and 4 at 3.17 Å) and 6 Ag (1 at 3.37, 1 at 3.58 and 4 at 3.69 Å)"}, "shortest_distances_of_other_pairs_Å": {"Ba–Y": 3.99}, "lowest_mixture_of_other_formulas": [{"formula": "YAg", "space_group": "Pm-3m", "share_of_atoms": 0.8, "formation_energy_eV_per_atom": -0.323, "structure_is_from": "the Materials Project"}, {"formula": "BaAg", "space_group": "Pnma", "share_of_atoms": 0.2, "formation_energy_eV_per_atom": -0.267, "structure_is_from": "the Materials Project"}], "energy_above_that_mixture_meV_per_atom": 28}, "structure": {"cell": {"a": 3.687, "c": 18.708}, "sites": [["Ba", "1a", 0, 0, 0], ["Y", "2g", 0, 0, 0.2135], ["Y", "2g", 0, 0, 0.405], ["Ag", "1d", 0.5, 0.5, 0.5], ["Ag", "2h", 0.5, 0.5, 0.1286], ["Ag", "2h", 0.5, 0.5, 0.3087]], "relaxed_in": "r²SCAN", "before_relaxation": {"source": "a calculated one from the Alexandria database", "space_group": "P4/mmm", "cell": {"a": 3.702, "c": 18.927}, "sites": [["Ba", "1a", 0, 0, 0], ["Y", "2g", 0, 0, 0.2126], ["Y", "2g", 0, 0, 0.4049], ["Ag", "1d", 0.5, 0.5, 0.5], ["Ag", "2h", 0.5, 0.5, 0.1277], ["Ag", "2h", 0.5, 0.5, 0.3086]]}}, "notes_on_the_results": {"notes": ["No lower state came from starting with parallel spins."]}, "run_times": {"relaxation_and_ground_state": ["The learned potential PET-MAD, first guess at the structure, which DFT may not use (10 atoms): 10 s on 4 vCPUs (AMD EPYC).", "r²SCAN single point, 5 runs (10 atoms): from 11 s (128 k-points, light settings) to 26 s (392 k-points) on 4 vCPUs (AMD EPYC), summing to 96 s.", "r²SCAN relaxation, 2 runs (10 atoms, 4 steps): 9 s (144 k-points) and 17 s (392 k-points) on 16 vCPUs (AMD EPYC).", "r²SCAN single point with band energies (10 atoms, 256 k-points, bands at 102 k-points): 13 s on 16 vCPUs (AMD EPYC).", "Together these used 17 vCPU-minutes."]}}